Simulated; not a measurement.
{"formula": "Hf6N5", "space_group": "C2/m", "property": "surface energy and work function", "of": {"face": "(0 0 1)", "terminations": ["2 N, with 3 Hf at 1.32 Å beneath it as cut", "3 Hf, with 3 N at 1.29 Å beneath it as cut"]}, "method": {"name": "r²SCAN on a slab", "program": "dft", "known_error": "In our r²SCAN tests, work functions were 0.2 eV too low on average and up to 0.7 (37 faces of 16 crystals), and five elements' mean surface energies within 21% of measurement; compounds' are untested."}, "notes": ["The surface stress is rough: in our test on one face of a metal, it went from 0.8 to 1.9 N/m with the mesh and the thickness.", "The cut breaks 33.8 Hf–Hf (3.17 to 3.24 Å) and 22.6 Hf–N (2.24 to 2.26 Å) bonds per nm², for the two new faces together.", "The slab's two sides differ, so its energy and stress are their means, and any pair of numbers is in the order of the terminations.", "The slab is bare and stoichiometric. A learned potential (PET-OMat) chose its cut and starting positions, from which r²SCAN relaxed it, with its middle held. A reconstruction may have been missed, and no other thickness was tried.", "The values leave out spin–orbit coupling."], "structure": {"cell": {"a": 5.546, "b": 9.589, "c": 5.539, "beta": 109.67}, "sites": [["Hf", "4i", 0.2456, 0, 0.7535], ["Hf", "8j", 0.2481, 0.1703, 0.2484], ["N", "2a", 0, 0, 0], ["N", "4g", 0, 0.332, 0], ["N", "4h", 0, 0.1642, 0.5]], "relaxed_in": "r²SCAN", "starting_structure": "a calculated one, made by putting other elements into a structure from the Materials Project or the Crystallography Open Database and relaxing it with the learned potential PET-OMat", "slab": {"atoms": 22, "thickness_A": 10.4, "surface_cell": {"a": 5.55, "b": 5.54, "gamma": 120.0}}}, "values": {"mean_surface_energy_J_per_m2": 2.5, "work_function_eV": [5.03, 4.62], "mean_tensile_surface_stress_averaged_over_directions_N_per_m": 0.0, "outer_atoms_move_out_from_slab_middle_A": [{"N": -0.26}, {"Hf": -0.04}]}, "ground_state": {"method": "r²SCAN", "program": "dft", "energy_above_hull_meV_per_atom": 39, "magnetic_order": "none"}, "notes_on_the_results": {"notes": ["Another cut of this face gives 2.44 J/m²."]}, "run_times": {"this_property": ["The learned potential PET-OMat, first guess at the structure, which DFT may not use (11 atoms): 8 s on 4 vCPUs (Intel Xeon).", "The learned potential PET-OMat, screening and relaxations of candidate slabs, 3 runs (at most 112 atoms): from 33 s (1 face) to 2.5 min (17 faces) on 16 vCPUs, summing to 3.7 min.", "r²SCAN relaxation in a fixed cell (55 atoms, 24 k-points, cell with vacuum, 6 steps): 6 s on one H100 GPU.", "r²SCAN relaxation in a fixed cell, 2 runs (cell with vacuum, 5 steps): 33 s (22 atoms, 49 k-points) and 78 s (44 atoms, 28 k-points) on 16 vCPUs (AMD EPYC).", "r²SCAN single point (55 atoms, 54 k-points, cell with vacuum): 5 s on one H100 GPU.", "r²SCAN single point, 4 runs: from 22 s (11 atoms, 1,300 k-points) to 2.2 min (44 atoms, 60 k-points, cell with vacuum) on 16 vCPUs (AMD EPYC), summing to 5.0 min.", "r²SCAN single point (11 atoms, 1,566 k-points): 6 s on one H100 GPU.", "r²SCAN single point (55 atoms, 48 k-points, cell with vacuum): 80 s on 16 vCPUs (AMD EPYC).", "r²SCAN single point (11 atoms, 1,392 k-points): 3.9 min on 4 vCPUs (Intel Xeon Platinum 8488C).", "r²SCAN relaxation in a fixed cell (55 atoms, 24 k-points, cell with vacuum, 6 steps): 1.9 min on 16 vCPUs (AMD EPYC).", "Together these used 3.9 vCPU-hours and 17 s of an H100.", "These runs were for 4 cuts of its faces together."]}}